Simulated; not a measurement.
{"formula": "C2H9N5O7", "space_group": "P-1", "property": "refractive index and optical absorption", "method": {"name": "r²SCAN+rVV10 by independent particles, moved to HSE06's gap, without excitons, local fields, phonons or spin–orbit coupling", "program": "dft", "known_error": "In our tests on three crystals of molecules or rare-gas atoms the refractive index was 6 to 9% too high, partly because their relaxed cells are denser than the measured ones."}, "notes": ["Local fields, which are strong in a molecule or a molecular ion, would lower the index most along its bonds, and can halve the birefringence, though they hardly changed a carbonate's.", "The onsets rest on HSE06's gap, which is too narrow in such crystals, and leave out excitons, which lower a real edge and so take back much of that error, or reverse it. In our two tests, that gap lay 0.3 and 0.4 eV above the measured edge of absorption.", "Coordinates of k are in the reciprocal axes of the conventional cell.", "The remaining notes are on the crystal's structure and ground state.", "In a crystal of molecules, the gap in r²SCAN+rVV10 was typically 35 to 45% narrower than by G₀W₀ in our tests."], "structure": {"cell": {"a": 3.586, "b": 8.983, "c": 12.519, "alpha": 109.01, "beta": 96.31, "gamma": 96.78}, "sites": [["C", "2i", 0.0566, 0.313, 0.1879], ["C", "2i", 0.1114, 0.2852, 0.0715], ["H", "2i", 0.0275, 0.8302, 0.989], ["H", "2i", 0.1499, 0.7936, 0.4861], ["H", "2i", 0.1494, 0.3146, 0.4611], ["H", "2i", 0.1833, 0.7726, 0.1857], ["H", "2i", 0.2097, 0.0299, 0.4166], ["H", "2i", 0.2391, 0.3302, 0.5994], ["H", "2i", 0.3166, 0.9662, 0.2132], ["H", "2i", 0.4431, 0.4247, 0.9091], ["H", "2i", 0.4274, 0.1227, 0.7152], ["O", "2i", 0.0488, 0.9067, 0.3306], ["O", "2i", 0.1826, 0.4699, 0.3799], ["O", "2i", 0.3006, 0.3286, 0.9194], ["O", "2i", 0.2713, 0.9395, 0.8729], ["O", "2i", 0.2972, 0.7883, 0.7001], ["O", "2i", 0.3589, 0.133, 0.4952], ["O", "2i", 0.4209, 0.5561, 0.2551], ["N", "2i", 0.1335, 0.2537, 0.5177], ["N", "2i", 0.1773, 0.8091, 0.7922], ["N", "2i", 0.2194, 0.45, 0.2786], ["N", "2i", 0.3026, 0.3859, 0.0371], ["N", "2i", 0.2939, 0.8789, 0.2494]], "relaxed_in": "r²SCAN+rVV10", "starting_structure": "a measured one from the Crystallography Open Database"}, "values": {"refractive_index_at_long_wavelengths": 1.83, "electronic_permittivity": 3.34, "refractive_index_at_589_nm": 1.93, "refractive_index_at_589_nm_by_polarisation": {"at 33° from a": 1.51, "at 40° from c": 2.06, "at 43° from b": 2.15}, "birefringence_at_long_wavelengths": 0.516, "birefringence_at_589_nm": 0.643, "abbe_number": 8.1, "onset_of_direct_absorption_at_1_per_μm_eV": 3.02, "onset_above_band_gap_eV": 0.07, "onset_of_direct_absorption_at_10_per_μm_eV": 3.13, "direct_absorption_at_589_nm_per_μm": 0, "efficiency_of_an_ideal_solar_cell_0.5_μm_thick_by_direct_absorption_percent": 3.9}, "ground_state": {"method": "r²SCAN+rVV10", "program": "dft", "energy_above_hull_meV_per_atom": 591, "magnetic_order": "none"}, "notes_on_the_results": {"notes": ["Every transition is moved up by 0.91 eV, which makes the least direct gap 3.02 eV, as in HSE06. The band gap in HSE06 is 2.95 eV, and without phonons nothing is absorbed between the two.", "The transition across r²SCAN+rVV10's least direct gap, at the zone-boundary point k = (0.5, 0, 0), is weak: its Kane energy 2|p|²/m is 0.34 eV, as a mean over polarisations. No transition at that point up to 3.0 eV higher has a mean Kane energy of 1 eV.", "Some polarisation reaches 1 per μm at 3.02 eV, and at 4.03 eV all of them do, a spread of 1.00 eV. The first polarisation lies at 42° from b and the last at 26° from a, 82° apart. In between, the strongest absorption falls back to 1.6 per μm, at 3.68 eV.", "Up to 10 eV, the mean ε₂, smoothed by 0.1 eV, has 5 peaks, of which the lowest in energy and the most prominent are 3.7 at 3.4 eV, 6.9 at 4.4 eV, 3.8 at 5.4 eV and 0.99 at 6.5 eV.", "Sunlight (AM1.5G) offers 2.2 mA/cm² above the band gap of 2.95 eV, of which a film 500 nm thick on a mirror, with no reflection at its front, absorbs 1.6 by direct transitions. With only the radiative loss of a perfect absorber with that gap, a film's efficiency would be 3.9%.", "The remaining notes are on the crystal's structure and ground state.", "Its volume ends 5% smaller than in the measured structure from which it began. The calculation leaves out thermal and zero-point expansion."]}, "run_times": {"this_property": ["HSE06 single point with band energies (46 atoms, 32 k-points, bands at 4 k-points): 47 s on 32 vCPUs (Intel Xeon).", "r²SCAN+rVV10 single point with independent-particle optics (46 atoms, 48 k-points, 24-point k-mesh for the optics, 184 bands, k·p interpolation between the k-points): 24 s on 16 vCPUs (AMD EPYC).", "r²SCAN+rVV10 single point with independent-particle optics (46 atoms, 48 k-points, 1 k-point for the optics, 58 empty bands): 14 s on 16 vCPUs (AMD EPYC).", "Together these used 35 vCPU-minutes."]}}